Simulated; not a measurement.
{"formula": "GePN3", "space_group": "P2_1", "property": "band gap under pressure", "method": {"name": "r²SCAN, from cells of slightly less and more volume with the shape and atoms relaxed, at 0 K", "program": "dft", "known_error": "In our tests of r²SCAN on nine mostly stiff crystals without moments, the gap's dE/d ln V was on average 1.0 eV from the measured one and its dE/dP 7 meV per GPa, though a soft crystal's error per GPa can be many times that."}, "notes": ["The remaining notes are on the crystal's structure and ground state.", "The gap in r²SCAN is typically 20 to 30% too narrow, by our tests."], "caution": "Some of these results are doubtful; see the notes after them.", "structure": {"cell": {"a": 5.356, "b": 4.762, "c": 5.384, "beta": 119.51}, "sites": [["Ge", "2a", 0.1813, 0, 0.1927], ["P", "2a", 0.4927, 0.511, 0.1578], ["N", "2a", 0.1746, 0.633, 0.0823], ["N", "2a", 0.2664, 0.0923, 0.5392], ["N", "2a", 0.4295, 0.1683, 0.0763]], "relaxed_in": "r²SCAN", "starting_structure": "a calculated one, made by putting other elements into a structure from the Materials Project or the Crystallography Open Database and relaxing it with the learned potential PET-OMat"}, "values": {"gap_slope_with_pressure_meV_per_GPa": null, "gap_slope_with_log_volume_eV": null, "least_direct_gap_slope_with_log_volume_eV": -6.12, "hydrostatic_bulk_modulus_GPa": 118}, "ground_state": {"method": "r²SCAN", "program": "dft", "energy_above_hull_meV_per_atom": 24, "band_gap_eV": 4.43, "magnetic_order": "none"}, "notes_on_the_results": {"notes": ["With 2% less and more volume (steps of 0.02 in ln V), and the shape and atoms relaxed, the pressure changes by +2.35 and −2.35 GPa, which is a bulk modulus of 118 GPa. Each 1% of volume changes a by 0.48%, b by 0.29% and c by 0.29%, and the angles too.", "The r²SCAN gap changes by +144 meV when squeezed and by −169 meV when stretched. Those make no single slope. The squeezed side alone gives a dE/d ln V of −7.22 eV and the stretched side −8.46, and neither counts as a result.", "The least direct gap changes by +118 meV when squeezed and by −126 meV when stretched, so its dE/d ln V is −6.12 eV and its dE/dP is 52.0 meV per GPa."]}, "run_times": {"this_property": ["r²SCAN relaxation in a fixed cell, 7 runs (10 atoms, 300 k-points): from 8 s (2 steps) to 36 s (5 steps) on 16 vCPUs, summing to 2.4 min.", "r²SCAN single point with band energies, 3 runs (10 atoms, 96 k-points, bands at 77 k-points): 10 to 24 s each on 4 vCPUs, summing to 57 s.", "Together these used 43 vCPU-minutes."]}}